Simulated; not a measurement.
{"formula": "LaInO3", "space_group": "Pnma", "property": "point defect", "of": {"defect": "La on In's site"}, "method": {"name": "DD-RSH-CAM supercell at one k-point, with the atoms held where r²SCAN left them after a search in PBEsol, and corrected for its size", "program": "VASP 6.6.1, with our DFT code for the band gap and the permittivities, and pydefect 0.10.1 for the correction", "known_error": "This sort of defect wasn't checked systematically, but donors' levels deeper than 0.1 eV were 0.4 eV from measured ones on average, and anion vacancies' 0.2 eV."}, "notes": ["Charges from +4 to −2 were calculated, in a supercell of 80 atoms whose images lie 11.5 Å apart. There, at one mean-value k-point, away from Γ, VASP relaxed 20 defect structures with PBEsol, and then, with r²SCAN, the best at each charge that the defect held. A relaxation stops, often at its first step in the second functional, once it is predicted to gain under 4 meV more in the first or 8 meV in the second, and that gain is counted. One that runs out of steps may have up to 50 meV left. The size correction (after Kumagai and Oba) uses a static permittivity of 22 to 28 by axis.", "VASP then ran DD-RSH-CAM on four of the defect's structures and on the perfect cell, with the atoms held. Those are the states that were stable in r²SCAN or might become so, and the hybrid hasn't tested any other charge. The valence-band top is the perfect cell's highest level, moved by r²SCAN's step from its k-point to the true top, and the gap of 5.3 eV is DD-RSH-CAM's by our DFT code. DD-RSH-CAM's share of exact exchange falls from 100% at short range to 22% at long range, which is the inverse of the crystal's electronic permittivity, and is half way between at 0.3 Å.", "Where La has a partly filled d or f shell, its levels are less sure, since its structures and spins are r²SCAN's, and a hybrid too can misplace such a shell.", "An electron that might trap itself beside it wasn't sought. This La has no valence electron left to give once the defect's charge is 0, so at +2 the further holes are on the host's atoms, some of which may have formed a new bond. Only the nearest neighbours are listed, so longer bonds may be left out.", "The remaining notes are on the crystal's structure and ground state.", "The gap in r²SCAN is typically 20 to 30% too narrow, by our tests."], "caution": "Some of these results are doubtful; see the notes after them.", "values": {"host_band_gap_eV": 5.28, "stable_charges": [2, 0], "further_charges_may_be_stable": true, "transition_levels": [{"charges": "+2/0", "above_valence_band_eV": 0.93, "below_conduction_band_eV": 4.35}]}, "structure": {"cell": {"a": 5.95, "b": 8.251, "c": 5.735}, "sites": [["La", "4c", 0.0533, 0.25, 0.4845], ["In", "4a", 0, 0, 0], ["O", "4c", 0.4552, 0.25, 0.6129], ["O", "8d", 0.1983, 0.5597, 0.696]], "relaxed_in": "r²SCAN", "starting_structure": "a measured one from the Crystallography Open Database"}, "ground_state": {"method": "r²SCAN", "program": "our DFT code", "energy_above_hull_meV_per_atom": 0, "magnetic_order": "none"}, "notes_on_the_results": {"notes": ["As the Fermi level rises through the gap, the defect's charge goes from +2 to 0. (+2/0) lies 0.93 eV above the valence-band top and 4.35 eV below the conduction-band bottom. It takes more than one electron at once, but there the charge +1 lies 0.04 eV higher, so near that a negative U isn't shown. No negative state was found to be stable in the gap.", "Counting from the valence-band top, the study from r²SCAN's energies, in HSE06's gap of 4.3 eV, has (+1/0) at 0.50 eV. That puts (+1/0) 3.81 eV below HSE06's conduction-band bottom. That study's energy at a charge of +1 isn't plain r²SCAN's, whose self-interaction tends to spread a carrier. The trapped hole's energy is taken from its orbital, as calculated in the same structure without that carrier.", "At a charge of 0, it has 6 O at 2.32 to 2.36 Å, where In had 6 O at 2.17 Å. At a charge of +2, it has 6 O at 2.24 to 2.40 Å, where In had 6 O at 2.17 Å, and 2 O atoms have moved 0.9 to 1.1 Å off their sites.", "At a charge of +2, DD-RSH-CAM leaves a force of 1.1 eV/Å, net of any in the perfect cell, on an atom, so that state might gain up to some tenths of an eV by relaxing. With self-interaction taken out, the study in r²SCAN traps a hole 0.50 eV from the valence-band top, at a charge of +1. Methods can differ by half an eV or more on such a carrier, even on one structure.", "In the study in r²SCAN, the last hole at a charge of +2 is bound hardly more deeply, if at all, than one that traps itself in the perfect crystal, which gains 0.24 eV with its self-interaction avoided. So it may belong or pass to the host, and that charge may not be stable. In our tests on nine oxides of Zn, Cd or main-group metals, DD-RSH-CAM's gap was always wider than the measured one, by 0.7 eV on average. So this gap may be too wide, and levels may lie nearer one edge or both than is given.", "The remaining notes are on the crystal's structure and ground state.", "Only estimates put some other structures of this formula higher, so one may still be lower. They rest partly on a stored DFT result in our DFT code's r²SCAN, and partly on structures that a learned potential relaxed, and DFT didn't."]}, "run_times": {"this_property": ["Our DFT code, r²SCAN DFPT permittivity and Born charges with their ground state (20 atoms, 36 k-points, further k-points of its own for the field's response): 65 s on 4 vCPUs (Intel Xeon).", "Our DFT code, RPA@r²SCAN dielectric matrix at one q-point with its ground state (20 atoms, 2 k-points, 1,174 empty bands, 150 eV screening cutoff): 25 s on 16 vCPUs (AMD EPYC).", "Our DFT code, DD-RSH-CAM single point (20 atoms, 24 k-points): 38 s on 16 vCPUs (AMD EPYC).", "Our DFT code, DD-RSH-CAM's screened stand-in single point with band energies (20 atoms, 24 k-points, bands at 2 k-points): 77 s on 16 vCPUs (AMD EPYC).", "Our DFT code, r²SCAN single point (20 atoms, 36 k-points): 11 s on 4 vCPUs (Intel Xeon 6975P-C).", "Our DFT code, HSE06 single point with band energies (20 atoms, 24 k-points, bands at 2 k-points): 52 s on 16 vCPUs (AMD EPYC).", "Our DFT code, r²SCAN single point with band energies (20 atoms, 64 k-points, bands at 4 k-points): 9 s on 4 vCPUs (AMD EPYC 9R45).", "Our DFT code, r²SCAN DFPT Γ-point phonons, permittivity and Born charges with their ground state (20 atoms, 36 k-points, further k-points of its own for the field's response): 1.9 min on 4 vCPUs (AMD EPYC 9R45).", "pydefect, finite-size charge corrections, 27 runs: 2 to 4 s each on 4 vCPUs (AMD EPYC), summing to 66 s.", "Its runs, timed or not, include those on the perfect crystal, and the semilocal search for the defect's structures."]}}